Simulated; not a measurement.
{"formula": "C3H6KNO5", "space_group": "P2_1/c", "property": "orbital make-up of the electronic states", "method": {"name": "r²SCAN+rVV10, with Löwdin's projections of the states", "program": "our DFT code", "known_error": "In our tests on 61 crystals, our DFT code and VASP agreed within 0.05 eV on a centre and 1 point on a share nine times in ten, but another choice of orbitals often changes a share by 10 to 60% of itself, and typically moves a centre by 0.1 eV, or by 0.3 for an early metal's d and 0.7 for a metal's p."}, "notes": ["Our DFT code projects the states on free atoms' orbitals, made orthogonal by Löwdin's method, and our own script averages over energy, so counts and shares are approximate.", "A shell's centre is the mean energy of the middle 80% of its filled states, over all its element's atoms, and its marks are the means around their 10% and 90% points. Its count includes its share of the bonds, so a formally empty shell has one too.", "What a shell has below the lowest energy that is counted, as in the 2s bands of N, O and F, is left out, so its count can be short.", "Energies are from the valence-band top, and states are counted down to −12 eV, or −17 for K 3p. A shell may have gaps between its marks, so its centre is a mean and needn't be a level. Weight in a distant band can pull a mark far out, and the centre too.", "The shares of the highest filled and the lowest empty state are means over any states that are degenerate with them. Those within 0.3 eV can differ, since a flatter band nearby can outweigh that state.", "The rest of the states lies in shells that aren't named, such as most elements' outer s, or in no orbital, as between the atoms. Most metals' empty p shells aren't projected on, so their neighbours' counts and shares take in part of that weight.", "The remaining notes are on the crystal's structure and ground state.", "The gap in r²SCAN+rVV10 is typically 20 to 30% too narrow, by our tests."], "values": {"filled_shells": {"K 3p": {"electrons_per_atom": 6.0, "centre_eV": -11.01, "lower_mark_eV": -11.1, "upper_mark_eV": -10.9}, "C 2p": {"electrons_per_atom": 2.2, "centre_eV": -5.31, "lower_mark_eV": -8.1, "upper_mark_eV": -2.2}, "O 2p": {"electrons_per_atom": 4.8, "centre_eV": -3.16, "lower_mark_eV": -7.4, "upper_mark_eV": -0.6}, "N 2p": {"electrons_per_atom": 3.5, "centre_eV": -5.46, "lower_mark_eV": -9.9, "upper_mark_eV": -0.1}, "H 1s": {"electrons_per_atom": 0.5, "centre_eV": -6.15, "lower_mark_eV": -9.2, "upper_mark_eV": -2.8}}, "shares_within_0.3_eV_of_the_valence_band_top_percent": {"O 2p": 62, "N 2p": 30, "C 2p": 5, "H 1s": 1, "the rest": 3}, "shares_within_0.3_eV_of_the_conduction_band_bottom_percent": {"C 2p": 47, "O 2p": 27, "H 1s": 9, "N 2p": 7, "the rest": 10}, "shares_of_the_highest_filled_state_percent": {"O 2p": 62, "N 2p": 29, "C 2p": 5, "the rest": 3}, "shares_of_the_lowest_empty_state_percent": {"C 2p": 47, "O 2p": 25, "N 2p": 9, "H 1s": 8, "the rest": 11}}, "structure": {"cell": {"a": 7.407, "b": 12.794, "c": 6.757, "beta": 105.12}, "sites": [["K", "4e", 0.0015, 0.1395, 0.1], ["C", "4e", 0.2983, 0.6715, 0.8908], ["C", "4e", 0.3573, 0.142, 0.5783], ["C", "4e", 0.4959, 0.6851, 0.021], ["O", "4e", 0.0296, 0.5654, 0.8183], ["O", "4e", 0.1936, 0.1769, 0.516], ["O", "4e", 0.2277, 0.7325, 0.7498], ["O", "4e", 0.2742, 0.0132, 0.0443], ["O", "4e", 0.4043, 0.07, 0.7101], ["N", "4e", 0.2066, 0.5894, 0.9381], ["H", "4e", 0.0584, 0.107, 0.6212], ["H", "4e", 0.2635, 0.5379, 0.0524], ["H", "4e", 0.3161, 0.0352, 0.9253], ["H", "4e", 0.3823, 0.5197, 0.638], ["H", "4e", 0.4794, 0.2317, 0.9487], ["H", "4e", 0.4826, 0.1456, 0.3309]], "relaxed_in": "r²SCAN+rVV10", "starting_structure": "a measured one from the Crystallography Open Database"}, "ground_state": {"method": "r²SCAN+rVV10", "program": "our DFT code", "energy_above_hull_meV_per_atom": 193, "magnetic_order": "none"}, "notes_on_the_results": {"notes": ["The highest energy at which K 3p holds most of the states is −10.89 eV, and the next band begins 0.75 eV above that."]}, "run_times": {"this_property": ["Our DFT code, r²SCAN+rVV10 single point with density of states (64 atoms, 48 k-points, 360-point k-mesh for the density of states): 1.8 min on 16 vCPUs (AMD EPYC)."]}}